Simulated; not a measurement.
{"case": "F as an interstitial at the interface of SiO₂ on Si(001), rough model", "method": "The results below are calculated by density functional theory, and not measured. Each follows the name of its functional. The learned potential PET-MAD relaxed 332 starting structures. From its lowest, the roomiest holes and displacements of the best, r²SCAN in our DFT code (PAW, 500 eV, Gaussian smearing of 0.1 eV) relaxed 43 to 0.02 eV/Å on a shifted 3×3 k-mesh, and gave the listed sites' values on 6×6. The slab has a dipole correction. Its two ends are held, at the distance that PET-MAD's relaxation or else the clean cell gave, unless r²SCAN's stress across it was over 0.3 GPa and so reset that. HSE06, also in our DFT code, ran on the whole cell at r²SCAN's structures. Its value is its difference from r²SCAN on 3×3, added to r²SCAN's. Taking that on 2×2 instead moves the energies and shifts that are given by up to 0.01 eV. For the lower density, only each region's lowest site, and any undistorted rival of a distorted one, were relaxed again by r²SCAN in a wider cell, with spin where they had it and values on 3×3. The meshes leave a change of under about 0.03 eV between the densities unresolved. A site has spin only where a moment is given, but HSE06 also allows it on the others that have no wide gap. Nothing has spin–orbit coupling.", "check_against_measurements": "This method failed its check against measurements: at Si/SiO₂, r²SCAN missed six segregation energies from silicon's interior by 0.46 eV (root mean square), binding all five donors and acceptors 0.4 to 0.5 eV too weakly, and HSE06 did no better. Four energies that involve the oxide's interior put the dopant 2.5 to 4.6 eV too high there, and five potential steps missed measured changes in the band offset, mostly at unknown densities of dopant, by 1.06 eV, against 0.64 eV for guessing no change. No measurement tested the offsets themselves, which site is lowest, or any interface but SiO₂ on Si and on SiC.", "numerical_checks": "In 13 cases at insulators, r²SCAN single points in VASP came within 0.06 eV of our DFT code's for one segregation energy each and any shift, and a finer k-mesh moved those by up to 0.03 eV. A longer search found one lower site for that energy, of N by 0.18 eV, and a form of Se in Si that only a dense sheet can take.", "limits": "This is one ordered interface at 0 K, with one dopant atom in each cell. It has no steps, dislocations, vacancies, clusters or second phases, which can dominate a real sample, and nothing tests whether so much of the dopant would dissolve.", "interface": "Calculated figures here are r²SCAN's, unless another method is named. The slab has 30 Å of Si(001), at r²SCAN's lattice constant (a = 5.444 Å), under 14 Å of SiO₂. The oxide is one small network of SiO₄ tetrahedra, of about 2.2 g/cm³ on average, which stands in for the glass but repeats with the cell. The middle of its widest cage is about 3.2 Å from the nearest atom. No bond dangles, and hydrogen closes both outer faces. The cell has five Si atoms that bond both to O and to the semiconductor, with which they are counted. They lie over 3.6 Å of height, and of them one has one O neighbour, one has two O neighbours and three have three O neighbours. Three O atoms each bridge two of them. It is from 256 networks that were annealed by switching bonds under a model of springs. Of the denser ones with this bonding, the learned potential PET-MAD picked and annealed four of low energy, and r²SCAN's energies chose among those. It is metastable, as PET-MAD puts a network with another bonding at least 1 eV a cell lower. A real interface has many local structures, and this is only one. It was relaxed in r²SCAN with its top free, and its outer atoms at both ends are held from then on. Two dozen coolings of 3 ps with PET-MAD, which began at 700 to 1900 K, all returned to it.", "definitions": "The segregation energy is that of the cell with F on the lowest site found at the interface, less that with it on the lowest found in one side's interior, both as an interstitial. It is negative where the dopant prefers the interface, which reaches from about 3.1 Å under the boundary to 3.4 Å over it. The boundary is the height at which Si, below, meets SiO₂. The energies in sites count from that lowest site at the interface. Every cell is neutral and has one dopant, so in an interior too the dopants form a sheet. Its carriers can pass to the other side, 1 to 2 nm away, so that reference isn't a bulk crystal's at a set Fermi level. The shift, or potential step, is the rise that the dopant gives to the bands of SiO₂ against those of Si, from the electrostatic potential at each side's deep atoms. F was also tried in place of O or Si, with DFT only where the potential put that near the lowest. Sites that replace different atoms are compared at the chemical potentials that the crystals Si and SiO₂ set, which is the oxygen-poor limit, with silica or germania in the quartz form.", "warnings": ["Some of these results are doubtful; see the notes after them."], "dopant_density_in_1e14_per_cm2": 1.69, "segregation_energy_eV": {"from the interior of Si": {"r2SCAN": -1.75, "HSE06": -1.74}, "from the interior of SiO₂": {"r2SCAN": null, "HSE06": null}}, "potential_step_eV": {"r2SCAN": -0.23, "HSE06": -0.25}, "lowest_site_at_the_interface": {"relaxed_in": "r2SCAN", "place": "the interface", "sort": "as an interstitial", "height_over_the_boundary_A": -1.5, "neighbours": "1 Si at 1.60 Å", "largest_move_of_another_atom_A": 0.7, "moment_muB": {"r2SCAN": 1.0}}, "partition_energy_eV": {"inside SiO₂ less inside Si": {"r2SCAN": null, "HSE06": null}}, "at_a_lower_density_in_r2SCAN": {"dopant_density_in_1e14_per_cm2": 0.84, "segregation_energy_eV": {"from the interior of Si": -1.52, "from the interior of SiO₂": null}, "potential_step_eV": -0.13, "neighbours_at_the_interface": "1 Si at 1.60 Å"}, "over_all_sorts_of_site_in_r2SCAN": {"lowest_sort": {"at the interface": "in place of O", "inside Si": "as an interstitial"}, "segregation_energy_eV": {"from the interior of Si": -1.91}, "potential_step_eV": -0.05}, "sites": [{"relaxed_in": "r2SCAN", "place": "the interior of Si", "sort": "as an interstitial", "height_over_the_boundary_A": -12.9, "neighbours": "2 Si at 1.76 to 1.78 Å", "counts_as_the_interface": false, "energy_eV": {"r2SCAN": 1.76}}, {"relaxed_in": "r2SCAN", "place": "the interior of Si", "sort": "as an interstitial", "height_over_the_boundary_A": -12.3, "neighbours": "2 Si at 1.75 to 1.78 Å", "counts_as_the_interface": false, "energy_eV": {"r2SCAN": 1.75, "HSE06": 1.74}, "raises_the_upper_ends_levels_against_the_lowers_by_eV": {"r2SCAN": -0.12}}, {"relaxed_in": "r2SCAN", "place": "the interface", "sort": "as an interstitial", "height_over_the_boundary_A": -1.5, "neighbours": "1 Si at 1.60 Å", "largest_move_of_another_atom_A": 0.7, "moment_muB": {"r2SCAN": 1.0}, "counts_as_the_interface": true, "energy_eV": {"r2SCAN": 0.0, "HSE06": 0.0}, "potential_step_eV": {"r2SCAN": -0.23, "HSE06": -0.25}}, {"relaxed_in": "r2SCAN", "place": "the interface", "sort": "as an interstitial", "height_over_the_boundary_A": -1.2, "neighbours": "1 Si at 1.60 Å", "largest_move_of_another_atom_A": 0.7, "moment_muB": {"r2SCAN": 1.0}, "counts_as_the_interface": true, "energy_eV": {"r2SCAN": 0.28}, "potential_step_eV": {"r2SCAN": -0.13}}, {"relaxed_in": "r2SCAN", "place": "the interface", "sort": "as an interstitial", "height_over_the_boundary_A": -0.2, "neighbours": "1 Si at 1.59 Å", "largest_move_of_another_atom_A": 1.0, "moment_muB": {"r2SCAN": 1.0}, "counts_as_the_interface": true, "energy_eV": {"r2SCAN": 0.44}, "potential_step_eV": {"r2SCAN": -0.15}}, {"relaxed_in": "r2SCAN", "place": "the interface", "sort": "in place of O", "height_over_the_boundary_A": 0.1, "neighbours": "1 Si at 1.60 Å", "replaces_atom": 123, "moved_off_that_site_A": 0.9, "moment_muB": {"r2SCAN": 1.0}, "counts_as_the_interface": true, "energy_eV": {"r2SCAN": -0.08}, "potential_step_eV": {"r2SCAN": -0.16}}, {"relaxed_in": "r2SCAN", "place": "the interface", "sort": "as an interstitial", "height_over_the_boundary_A": 0.1, "neighbours": "1 Si at 1.59 Å", "largest_move_of_another_atom_A": 1.2, "moment_muB": {"r2SCAN": 1.0}, "counts_as_the_interface": true, "energy_eV": {"r2SCAN": 0.16}, "potential_step_eV": {"r2SCAN": -0.41}}, {"relaxed_in": "r2SCAN", "place": "the interface", "sort": "in place of O", "height_over_the_boundary_A": 0.8, "neighbours": "1 Si at 1.59 Å", "replaces_atom": 132, "moved_off_that_site_A": 0.7, "largest_move_of_another_atom_A": 1.1, "moment_muB": {"r2SCAN": 1.0}, "counts_as_the_interface": true, "energy_eV": {"r2SCAN": -0.16, "HSE06": -0.17}, "potential_step_eV": {"r2SCAN": -0.05, "HSE06": -0.05}}, {"relaxed_in": "r2SCAN", "place": "the interior of SiO₂", "sort": "as an interstitial", "height_over_the_boundary_A": 5.4, "neighbours": "1 Si at 1.67 Å", "largest_move_of_another_atom_A": 0.8, "counts_as_the_interface": false, "energy_eV": {"r2SCAN": 2.67}, "raises_the_upper_ends_levels_against_the_lowers_by_eV": {"r2SCAN": 2.97}}, {"relaxed_in": "r2SCAN", "place": "the interior of SiO₂", "sort": "as an interstitial", "height_over_the_boundary_A": 5.5, "neighbours": "1 Si at 1.66 Å", "counts_as_the_interface": false, "energy_eV": {"r2SCAN": 2.65}, "raises_the_upper_ends_levels_against_the_lowers_by_eV": {"r2SCAN": 2.95}}, {"relaxed_in": "r2SCAN", "place": "the interior of SiO₂", "sort": "in place of O", "height_over_the_boundary_A": 8.9, "neighbours": "1 Si at 1.57 Å", "replaces_atom": 151, "largest_move_of_another_atom_A": 0.9, "moment_muB": {"r2SCAN": 1.0}, "counts_as_the_interface": false, "energy_eV": {"r2SCAN": 1.15}}], "change_in_an_electrons_potential_energy": {"about": "In r²SCAN, with the dopant on that lowest site: the median over the other atoms in slices of 4 Å, against the deep atoms of Si.", "height_over_the_boundary_A": [-29, -26, -21, -17, -14, -11, -6, -2, 2, 6, 10, 13], "eV": [0.0, 0.0, 0.0, 0.0, 0.0, 0.0, -0.03, -0.15, -0.22, -0.24, -0.23, -0.23]}, "why_null": ["For r²SCAN's segregation energy from SiO₂, HSE06's segregation energy from SiO₂, r²SCAN's partition energy, HSE06's partition energy and the lower density's energy from SiO₂: inside SiO₂ the dopant trades charge with Si, so that its energy there is largely that of charging the slab, and depends on its depth."], "structures": {"about": "Cartesian positions in Å, both relaxed in r²SCAN. The doped one has the lowest site at the interface, and began from PET-MAD's relaxed structure. Atoms count from 1.", "cell": [[7.6995, 0.0, 0.0], [0.0, 7.6995, 0.0], [0.0, 0.0, 58.3176]], "boundary_z": 37.05, "held_atoms": [81, 82, 83, 84, 85, 86, 87, 88, 89, 90, 91, 92, 93, 94, 95, 96, 109, 110, 112, 116, 117, 118, 119, 129, 134, 142, 144, 146, 157], "clean": ["Si 6.149 6.860 42.701", "Si 4.092 1.132 38.135", "Si 6.162 5.163 36.612", "Si 3.334 7.325 49.891", "Si 5.597 1.991 34.563", "Si 5.263 5.739 34.473", "Si 1.833 2.012 34.747", "Si 2.822 5.720 34.547", "Si 5.727 3.859 33.147", "Si 5.732 0.011 33.292", "Si 1.974 0.002 33.460", "Si 2.034 3.858 33.271", "Si 3.842 3.799 31.778", "Si 3.814 0.033 31.926", "Si 0.045 7.668 32.045", "Si 0.057 3.883 31.957", "Si 3.849 1.878 30.475", "Si 3.818 5.799 30.550", "Si 0.047 1.904 30.647", "Si 0.009 5.797 30.594", "Si 5.833 1.898 29.226", "Si 5.777 5.790 29.229", "Si 1.901 1.903 29.181", "Si 1.905 5.791 29.191", "Si 5.793 3.845 27.881", "Si 5.802 7.693 27.841", "Si 1.910 7.694 27.813", "Si 1.913 3.849 27.850", "Si 3.860 3.843 26.513", "Si 3.862 7.701 26.491", "Si 7.698 7.688 26.452", "Si 7.695 3.851 26.484", "Si 3.856 1.927 25.133", "Si 3.861 5.767 25.140", "Si 7.697 1.928 25.117", "Si 0.000 5.762 25.106", "Si 5.773 1.926 23.759", "Si 5.772 5.767 23.757", "Si 1.931 1.926 23.768", "Si 1.938 5.767 23.767", "Si 5.773 3.846 22.394", "Si 5.774 7.697 22.403", "Si 1.931 7.697 22.409", "Si 1.933 3.846 22.400", "Si 3.851 3.846 21.033", "Si 3.851 7.698 21.040", "Si 0.004 7.697 21.047", "Si 0.004 3.848 21.042", "Si 3.851 1.921 19.675", "Si 3.851 5.774 19.677", "Si 0.004 1.921 19.682", "Si 0.003 5.774 19.682", "Si 5.779 1.922 18.319", "Si 5.778 5.774 18.319", "Si 1.925 1.922 18.317", "Si 1.926 5.774 18.317", "Si 5.777 3.848 16.959", "Si 5.777 7.698 16.956", "Si 1.925 7.698 16.955", "Si 1.926 3.848 16.957", "Si 3.852 3.848 15.597", "Si 3.852 7.698 15.596", "Si 0.001 7.698 15.594", "Si 0.001 3.849 15.596", "Si 3.851 1.924 14.235", "Si 3.851 5.773 14.235", "Si 0.001 1.924 14.234", "Si 0.001 5.773 14.234", "Si 5.775 1.924 12.873", "Si 5.775 5.774 12.873", "Si 1.926 1.924 12.874", "Si 1.926 5.774 12.874", "Si 5.775 3.849 11.513", "Si 5.775 7.699 11.513", "Si 1.926 7.699 11.514", "Si 1.926 3.849 11.513", "Si 3.850 3.850 10.153", "Si 3.850 7.699 10.154", "Si 0.001 7.699 10.154", "Si 0.001 3.850 10.154", "Si 3.850 1.925 8.796", "Si 3.850 5.775 8.796", "Si 0.000 1.925 8.796", "Si 0.000 5.775 8.796", "Si 5.775 1.925 7.435", "Si 5.775 5.775 7.435", "Si 1.925 1.925 7.435", "Si 1.925 5.775 7.435", "H 5.775 0.771 6.500", "H 5.775 3.079 6.500", "H 5.775 6.929 6.500", "H 5.775 4.621 6.500", "H 1.925 3.079 6.500", "H 1.925 0.771 6.500", "H 1.925 4.621 6.500", "H 1.925 6.929 6.500", "Si 3.766 2.216 36.058", "Si 3.340 4.302 37.061", "Si 6.926 4.213 41.333", "Si 2.335 1.243 44.750", "Si 1.816 4.407 39.755", "Si 4.218 2.984 40.707", "Si 0.053 5.374 47.595", "Si 1.812 7.519 39.680", "Si 6.989 0.030 38.036", "Si 2.625 6.839 46.898", "Si 3.586 0.515 42.098", "Si 5.014 2.665 45.498", "Si 6.096 1.092 50.605", "Si 7.392 6.054 50.669", "Si 7.270 1.867 43.464", "Si 4.729 4.573 50.382", "Si 6.166 2.924 48.227", "Si 7.448 2.336 35.909", "Si 5.402 5.816 45.627", "H 2.227 0.059 50.742", "H 6.005 2.037 51.720", "H 0.841 5.575 51.435", "H 4.128 3.578 51.271", "O 7.110 0.464 42.672", "O 7.122 6.288 37.299", "O 4.747 7.099 41.891", "O 7.127 3.837 36.520", "O 4.017 6.370 46.234", "O 2.539 5.413 36.153", "O 2.925 7.490 48.341", "O 0.271 4.074 40.093", "O 3.469 2.308 45.194", "O 4.629 0.529 50.229", "O 2.953 0.335 43.561", "O 5.772 6.526 44.234", "O 4.810 4.898 37.526", "O 4.326 2.253 39.278", "O 7.079 7.593 51.063", "O 5.421 4.039 40.789", "O 7.002 5.681 42.003", "O 5.220 4.247 45.345", "O 2.773 3.683 40.831", "O 2.720 0.317 38.433", "O 5.402 0.180 38.307", "O 1.549 5.625 47.022", "O 6.104 5.133 51.039", "O 5.092 3.919 48.937", "O 7.682 6.012 49.077", "O 2.368 0.521 41.026", "O 3.662 5.763 50.172", "O 6.621 6.068 46.665", "O 4.331 1.952 41.946", "O 5.408 2.199 47.000", "O 0.238 0.073 39.360", "O 1.955 0.280 45.980", "O 6.022 1.935 44.482", "O 7.434 3.784 47.684", "O 2.292 3.975 38.267", "O 0.981 1.962 44.255", "O 2.066 5.969 39.906", "O 6.701 1.834 49.291", "O 7.509 1.254 37.124", "O 7.266 3.097 42.432"], "doped": ["Si 6.207 6.840 42.681", "Si 4.140 1.070 38.118", "Si 6.547 4.821 37.037", "Si 3.337 7.325 49.887", "Si 5.575 2.044 34.600", "Si 4.883 5.847 34.031", "Si 1.771 1.982 34.739", "Si 2.590 5.718 34.429", "Si 5.602 3.860 33.106", "Si 5.597 0.151 33.183", "Si 1.810 0.025 33.390", "Si 1.858 3.820 33.232", "Si 3.693 3.779 31.749", "Si 3.655 0.080 31.854", "Si -0.096 7.714 31.957", "Si -0.090 3.882 31.890", "Si 3.684 1.905 30.378", "Si 3.698 5.803 30.529", "Si -0.097 1.931 30.549", "Si -0.114 5.813 30.540", "Si 5.684 1.916 29.147", "Si 5.648 5.799 29.182", "Si 1.754 1.935 29.082", "Si 1.793 5.807 29.144", "Si 5.670 3.866 27.811", "Si 5.677 7.699 27.781", "Si 1.791 7.704 27.748", "Si 1.790 3.883 27.771", "Si 3.744 3.864 26.440", "Si 3.745 7.711 26.424", "Si 7.579 7.695 26.390", "Si 7.574 3.875 26.411", "Si 3.753 1.941 25.068", "Si 3.755 5.783 25.063", "Si 7.592 1.940 25.057", "Si -0.109 5.780 25.030", "Si 5.674 1.938 23.693", "Si 5.668 5.783 23.680", "Si 1.830 1.937 23.703", "Si 1.835 5.780 23.694", "Si 5.685 3.857 22.324", "Si 5.685 7.713 22.329", "Si 1.843 7.711 22.338", "Si 1.844 3.856 22.332", "Si 3.766 3.855 20.963", "Si 3.766 7.710 20.967", "Si -0.080 7.709 20.974", "Si -0.080 3.857 20.971", "Si 3.779 1.931 19.602", "Si 3.779 5.783 19.607", "Si -0.068 1.932 19.609", "Si -0.068 5.783 19.610", "Si 5.711 1.930 18.245", "Si 5.710 5.782 18.247", "Si 1.858 1.931 18.242", "Si 1.859 5.782 18.245", "Si 5.723 3.856 16.885", "Si 5.723 7.705 16.883", "Si 1.871 7.705 16.882", "Si 1.871 3.856 16.883", "Si 3.802 3.855 15.523", "Si 3.802 7.704 15.522", "Si -0.049 7.703 15.520", "Si -0.049 3.855 15.521", "Si 3.814 1.929 14.160", "Si 3.814 5.779 14.160", "Si -0.036 1.929 14.160", "Si -0.036 5.778 14.158", "Si 5.742 1.928 12.798", "Si 5.742 5.777 12.797", "Si 1.893 1.928 12.798", "Si 1.893 5.777 12.798", "Si 5.755 3.852 11.437", "Si 5.755 7.702 11.437", "Si 1.905 7.702 11.437", "Si 1.905 3.852 11.437", "Si 3.834 3.850 10.076", "Si 3.834 7.700 10.077", "Si -0.016 7.700 10.077", "Si -0.016 3.850 10.077", "Si 3.850 1.925 8.718", "Si 3.850 5.775 8.718", "Si 0.000 1.925 8.718", "Si 0.000 5.775 8.718", "Si 5.775 1.925 7.357", "Si 5.775 5.775 7.357", "Si 1.925 1.925 7.357", "Si 1.925 5.775 7.357", "H 5.775 0.771 6.422", "H 5.775 3.079 6.422", "H 5.775 6.929 6.422", "H 5.775 4.621 6.422", "H 1.925 3.079 6.422", "H 1.925 0.771 6.422", "H 1.925 4.621 6.422", "H 1.925 6.929 6.422", "Si 3.723 2.176 36.053", "Si 3.404 4.321 36.963", "Si 7.058 4.181 41.319", "Si 2.391 1.242 44.745", "Si 1.966 4.487 39.802", "Si 4.363 2.985 40.654", "Si 0.078 5.374 47.596", "Si 1.856 7.595 39.738", "Si 7.042 -0.159 38.165", "Si 2.668 6.816 46.891", "Si 3.691 0.569 42.088", "Si 5.056 2.652 45.497", "Si 6.096 1.092 50.605", "Si 7.392 6.054 50.669", "Si 7.311 1.845 43.478", "Si 4.729 4.573 50.382", "Si 6.177 2.929 48.231", "Si 7.455 2.068 36.015", "Si 5.447 5.798 45.608", "H 2.227 0.059 50.742", "H 6.005 2.037 51.720", "H 0.841 5.575 51.435", "H 4.128 3.578 51.271", "O 7.172 0.443 42.677", "O 7.223 5.924 38.004", "O 4.813 7.114 41.863", "O 7.186 3.329 37.087", "O 4.058 6.329 46.232", "O 2.538 5.389 36.065", "O 2.953 7.485 48.330", "O 0.473 3.984 40.160", "O 3.503 2.322 45.205", "O 4.629 0.529 50.229", "O 3.052 0.378 43.547", "O 5.804 6.498 44.206", "O 4.940 4.867 37.260", "O 4.358 2.217 39.240", "O 7.079 7.593 51.063", "O 5.617 3.980 40.632", "O 7.053 5.664 41.969", "O 5.292 4.227 45.328", "O 2.989 3.796 40.835", "O 2.784 0.240 38.452", "O 5.456 0.120 38.315", "O 1.580 5.613 47.034", "O 6.104 5.133 51.039", "O 5.097 3.922 48.937", "O 7.682 6.012 49.077", "O 2.464 0.649 41.027", "O 3.662 5.763 50.172", "O 6.665 6.070 46.644", "O 4.478 1.981 41.920", "O 5.430 2.195 47.005", "O 0.303 0.267 39.412", "O 2.015 0.249 45.950", "O 6.060 1.889 44.497", "O 7.449 3.786 47.691", "O 2.477 4.175 38.299", "O 1.025 1.943 44.262", "O 2.001 6.052 40.078", "O 6.701 1.834 49.291", "O 7.544 0.673 36.871", "O 7.293 3.098 42.476", "F 6.971 5.344 35.585"]}, "notes_on_the_results": {"warnings": ["At the interface r²SCAN puts F 0.16 eV lower in place of O, so the main values aren't those of its lowest site.", "In r²SCAN the segregation energy from Si changes by +0.23 eV at the lower density, so the main value isn't a lone dopant's."]}, "run_times": ["r²SCAN relaxation in our DFT code, 60 runs (159 to 319 atoms): 99 to 1,937 s each on 16 vCPUs (AMD EPYC, Intel Xeon).", "search of the dopant's sites with the learned potential PET-MAD (159 atoms): 914 s on 16 vCPUs (AMD EPYC).", "r²SCAN single point in our DFT code, 20 runs (2 to 319 atoms): 4 to 306 s each on 16 vCPUs (AMD EPYC).", "r²SCAN single point in our DFT code, 8 runs (159 to 319 atoms): 248 to 374 s each on 32 vCPUs (AMD EPYC).", "HSE06 single point in our DFT code, 6 runs (2 to 160 atoms): 7 to 313 s each on 16 vCPUs (AMD EPYC).", "HSE06 single point in our DFT code, 4 runs (159 to 160 atoms): 292 to 420 s each on 32 vCPUs (AMD EPYC).", "run in our DFT code that needed a larger machine (160 atoms): 386 s on 16 vCPUs (AMD EPYC).", "r²SCAN relaxation in our DFT code (319 atoms): 689 s on 32 vCPUs (AMD EPYC).", "r²SCAN band edges of a bulk crystal in our DFT code, 2 runs (2 atoms): 4 to 5 s each on 16 vCPUs (AMD EPYC).", "HSE06 band edges of a bulk crystal in our DFT code (2 atoms): 6 s on 16 vCPUs (AMD EPYC)."]}